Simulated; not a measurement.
{"title": "A matched pair for the selective deposition of Ru: Ru(tmm)(CO)₃, with aniline as the inhibitor, on Rh(111) and on SiO₂", "precursor": "Ru(tmm)(CO)₃ [tricarbonyl(trimethylenemethane)ruthenium]", "inhibitor": "aniline", "series": ["Selective deposition: Ru(tmm)(CO)₃ [tricarbonyl(trimethylenemethane)ruthenium], after aniline, on two surfaces. The first is each member in turn, and the second is amorphous SiO₂ with 4.1 OH per nm²"], "method": "Plane-wave PAW DFT, on periodic slabs. Learned potentials quenched any glass and proposed the poses and paths, and r²SCAN+rVV10 refined the lowest, so it gives the structures, bond lengths and charges. The other functionals' energies are single points on those structures, with hybrids only where the slab has a gap. A lower pose or path may exist, and only a few sorts of first reaction were searched. On a layer those were up to three sorts at what is left of the surface, and one attack on the inhibitor.", "known_errors": "Such calculations failed our test of whether they predict a measured selectivity. A kinetic rule, which we fixed beforehand, turned their energies into a call of growth on one surface, on the other, or with no selectivity. It was right for 22 of 50 published cases (44%), where always saying “no selectivity” is right for 25. Of the 25 selective cases it got 6 and had 3 backwards, and it called 9 of the other 25 selective. Where all the functionals agreed it was right for 19 of 38. On 24 further cases it got 11, as does that same guess. This tests the slabs, the energies and that rule together, and says nothing of any one energy's accuracy. The simpler comparisons of rates that are given here weren't tested themselves, and neither they nor the methods' agreement should be read as a forecast of whether or where a film grows. Each surface is one small, ideal patch, which is taken to stay as it is. A rate is that of the most reactive site that was found, however scarce, so a face with few such sites can seem as reactive as one with many. Steps, grain boundaries, dirt, later reactions, the precursor's decomposition in the gas and the growth of nuclei are left out, so a ratio of first steps' rates isn't a film's selectivity. This method's transition states missed our check against measurements: r²SCAN+rVV10 put 18 of 19, mostly of small molecules on silicon and metals, lower against the gas than experiments do, and was off by 0.38 eV on average (76% of their mean size, or 3.7 decades in a rate at 250 °C), and rev-vdW-DF2 by 0.30 eV (59%). A second check judged r²SCAN+rVV10's mean errors by pass marks that we fixed beforehand. Its measurements are mostly of small molecules, and its desorptions mostly of weakly bound ones, near 200 K. The 55 free-energy barriers to desorption from metals were 22% off, mostly too high, which passes, but is no better than guessing one value for all (rev-vdW-DF2 was 30% off, mostly too low, and misses). Without Au and Ag r²SCAN+rVV10's error is 32%, which would miss. The 31 on bare oxides and graphite were 18% off, which passes (rev-vdW-DF2 was 29% off, and misses). The 20 prefactors of desorption were 1.5 decades off, mostly too high, which only just passes, but is no better than guessing one value for all. The 16 free-energy barriers to a first reaction on metals were 26% off, mostly too low, which misses (rev-vdW-DF2 was 26% off, mostly too low, and misses). The 14 free-energy barriers to a layer's decomposition on metals were 51% off, mostly too high, which misses, and is no better than guessing one value for all (rev-vdW-DF2 was 50% off, and misses). The worst was four times too high, in a perfect layer that left its fragments no free site, and 3 more layers gave no value. The 10 chances that a precursor reacts at a collision were 4.2 decades off, too high in 8, which misses, and is no better than guessing one value for all (rev-vdW-DF2 was 4.0 decades off, too high in 8, and misses). About half of those references are our estimates from the dose that saturates a face, whereas the calculation is for its best site. The 12 chances that H₂ or CH₄ reacts at a collision with a metal were 1.6 decades off, too high in 12, which passes (rev-vdW-DF2 was 1.0 decades off, too high in 10, and passes). The 43 full layers' densities were 27% off, which misses. On metals the outcome was right for 42 of 43 molecules that react on heating, and 18 of 27 that leave whole, which misses. Another 5 of its slowest cases hadn't ended. No rate was checked for a precursor of Mo, Ru or Hf, on a native oxide, or for any precursor on a layer. The SiO₂ slab isn't in its lowest form. The values here count from the slab as it was prepared, unless they say otherwise.", "definitions": "Energies are electronic ones, in eV, with no zero-point term. A binding energy, a top and a reaction energy count from the surface and the molecule apart, and are negative where they lie lower. A reaction's top is its highest saddle, or what stands in for one, and its products may lie higher still. Its barrier is that top above the whole molecule's bound state, as it's given. No barrier was searched between that state and the gas or a path's start, so the desorption barrier is taken as the binding's size. A reaction's values are those of the site where its path was followed, and its product may lie lower at another. A table of the fastest reaction's rates takes each method's own fastest at each temperature. But on a layer each reaction's way in from the gas was followed too, and gives the top where it's the harder step. A star marks what is bound to the surface, and ·H a molecule or ligand that has taken up a hydrogen.", "rates": {"about": "Rates are by transition-state theory, from each named method's energies on r²SCAN+rVV10's structures, with a value for each temperature. The spread is the range of the methods' logarithms. rev-vdW-DF2 and optB88-vdW are close kin, so their agreement shows little. Gases are ideal, with their translation, rigid rotation, symmetry number and spin. Calculated vibrations are r²SCAN+rVV10's harmonic ones, of the whole molecule and of the surface's light atoms that it engages. A small imaginary one counts as real, and any under 50 cm⁻¹ is raised to that. Estimated vibrations come from a rule of ours, which turns a gas's rigid motions into soft vibrations and is fitted to calculated ones, so their prefactors are only typical ones. On 919 calculated states, most of them outside that fit, it misses the free energy's thermal part by 12% on average (about 13-fold in a rate at 280 °C), and by far more with bulky ligands, so it's shifted to match a like calculated state where there is one. For a bulky precursor that is bonded or reacting on an insulator's layer, that shift instead comes from fits of ours to how tightly its structure is held, made on about 4,000 calculated states. With each face left out in turn, they miss those states' thermal part by 5% on average (about threefold in a rate at 250 °C). They're less sure in the most crowded states, and at a top that is no saddle. On a conductor's layer the same fits are used, and are less sure, since they were made on insulators. They're corrected there by half of their mean miss on the clean face, for that precursor or else for others. Every site is taken to cover 0.2 nm², to match the calculated one, to ignore its neighbours and to trap each molecule that strikes it while it's empty. Desorption follows from that by detailed balance. “At once” marks a constant over kT/h, about 10¹³ s⁻¹, where this theory fails and no spread is given. A reaction's rate is how fast an unreacted site is converted for good, if that were its only reaction. A product can fall back until its by-product leaves, or until a further step uses it up, which is assumed to take a second. Only the time that a site spends unreacted is counted, so a rate can exceed that step's. An H atom that splits off an arriving molecule on a metal is assumed not to return. The rate includes the wait for a molecule, so it can't exceed the collisions, and methods that all reach that limit may still differ on the barrier. Tunnelling, other conformers and a weakly bound molecule's free gliding are left out, so the spread isn't the whole error. These are single steps on an ideal face, and not rates of growth.", "celsius": [150, 250, 350], "pressures_Pa": {"precursor": 10, "inhibitor": 100}}, "surfaces": {"Rh(111)": {"is": "bare Rh(111)", "note": "In r²SCAN+rVV10 this slab is slightly lower with weak magnetic moments, which are probably an artefact of the functional.", "work_function_eV": {"r²SCAN+rVV10": 5.22}}, "SiO₂": {"is": "amorphous SiO₂ with 4.1 OH per nm²", "note": "This is one patch of 1.5 nm² of one glass, whose sites differ from each other and from other patches'. It has strained small rings, and hollows about 5 Å deep.", "its_form_here": "These are the values of another form of the surface, 0.02 eV below the prepared one in r²SCAN+rVV10, to which it relaxed once a molecule was taken off.", "slab's_band_edges_from_the_vacuum_eV": {"r²SCAN+rVV10": {"highest_filled": -7.92, "lowest_empty": -1.73}, "HSE06-D3(BJ)": {"highest_filled": -8.86, "lowest_empty": -1.55}}}}, "precursor_on_the_clean_surfaces": {"Rh(111)": {"cell": "0.99 nm², 64 atoms before the gas, 3×3 k-points and 540 eV", "doubts": ["Some of these results are doubtful; see the notes after them."], "whole_molecule": {"held_by": "3 bonds between its C and the face's Rh and 3 bonds between its Ru and the face's Rh", "shortest_distances_Å": {"its C to the face's Rh": 1.91, "its Ru to the face's Rh": 2.75}, "its_most_stretched_bond": "Ru–C, by 11%", "bader_charge_of_the_bound_molecule_e": -0.37, "binding_energy_eV": {"r²SCAN+rVV10": -3.42, "rev-vdW-DF2": -2.85, "optB88-vdW": -2.8, "spread": "0.62 eV (18%)"}, "vibrations": "calculated", "desorption": {"log10_prefactor_per_second_at_250_C": 19.3, "log10_rate_constant_per_second": {"r²SCAN+rVV10": [-20.4, -12.8, -7.7], "rev-vdW-DF2": [-13.7, -7.4, -3.1], "optB88-vdW": [-13.1, -6.9, -2.7], "spread": [7.3, 5.9, 5.0]}}}, "fastest_reaction_by_r²SCAN+rVV10_at_250_C": {"equation": "Ru(tmm)(CO)₃ → C₇H₅O₃Ru* + H*, by C–H scission", "doubts": ["Some of these results are doubtful; see the notes after them."], "sort": "scission of one of its C–H bonds", "lengths_at_its_top_Å": {"C–H, parting": 1.59}, "bader_charge_of_the_gas's_atoms_at_its_end_e": -0.76, "reaction_energy_eV": {"r²SCAN+rVV10": -4.17, "rev-vdW-DF2": -3.52, "optB88-vdW": -3.31, "spread": "0.86 eV (21%)"}, "vibrations": "calculated", "notes_on_the_results": {"doubts": ["In its product's settled form a further bond (Ru–C) is 40% longer than in the gas, and so has all but parted.", "Its reaction energy is that of a lower form of the product, to which no way was calculated."]}}, "other_reactions": [{"equation": "Ru(tmm)(CO)₃ → Ru(tmm)(CO)₂* + CO*", "notes_on_the_results": {"doubts": ["No path was found."]}}], "notes_on_the_results": {"doubts": ["One of its paths starts from a minimum at about -3.8 eV in r²SCAN+rVV10, which lies below the bound molecule but wasn't counted as whole. A molecule that settles there is held more firmly, and may face higher barriers, than is given.", "No result was reached for scission of its Ru–CO bond, which might be fast."]}}, "SiO₂": {"cell": "1.45 nm², 101 atoms before the gas, 1×1 k-points and 540 eV", "whole_molecule": {"held_by": "1 hydrogen bond between its O and the face's H", "shortest_distances_Å": {"its O to the face's H": 2.04}, "bader_charge_of_the_bound_molecule_e": 0.04, "binding_energy_eV": {"r²SCAN+rVV10": -0.86, "rev-vdW-DF2": -0.73, "optB88-vdW": -1.06, "HSE06-D3(BJ)": -0.93, "ωB97M-V": -0.89, "spread": "0.33 eV (38%)"}, "vibrations": "calculated", "desorption": {"log10_prefactor_per_second_at_250_C": 17.6, "log10_rate_constant_per_second": {"r²SCAN+rVV10": [8.8, 10.5, 11.6], "rev-vdW-DF2": [10.3, 11.7, 12.7], "optB88-vdW": [6.3, 8.5, 9.9], "HSE06-D3(BJ)": [7.9, 9.8, 11.0], "ωB97M-V": [8.4, 10.2, 11.4], "spread": [4.0, 3.2, 2.8]}}}, "fastest_reaction_by_r²SCAN+rVV10_at_250_C": {"equation": "O–H* + Ru(tmm)(CO)₃ → O–Ru(CO)₃(tmm·H)*", "doubts": ["Some of these results are doubtful; see the notes after them."], "sort": "addition of the face's O–H to its tmm ligand and its Ru", "lengths_at_its_top_Å": {"O–H, parting": 1.51, "H–C, forming": 1.3, "Ru–O, forming": 3.41}, "bader_charge_of_the_gas's_atoms_at_its_end_e": 0.73, "reaction_energy_eV": {"r²SCAN+rVV10": -1.23, "rev-vdW-DF2": -1.05, "optB88-vdW": -1.39, "HSE06-D3(BJ)": -1.19, "ωB97M-V": -1.33, "spread": "0.34 eV (28%)"}, "vibrations": "calculated", "log10_prefactor_per_second_at_250_C": 12.0, "notes_on_the_results": {"doubts": ["By r²SCAN+rVV10 at 250 °C its product mostly falls back, so its rate rests on the assumed further step, and would be higher if that is quicker.", "Its reaction energy is that of a lower form of the product, to which no way was calculated."]}}, "other_reactions": [{"equation": "Ru(tmm)(CO)₃ → Ru(tmm)(CO)₂* + CO", "doubts": ["Some of these results are doubtful; see the notes after them."], "r²SCAN+rVV10": {"reaction_energy_with_the_by_product_in_the_gas_eV": 0.93}, "notes_on_the_results": {"doubts": ["Its saddle is very loose, or another motion's."]}}]}}, "inhibitor_on_the_clean_surfaces": {"Rh(111)": {"cell": "0.99 nm², 64 atoms before the gas, 3×3 k-points and 510 eV", "whole_molecule": {"held_by": "6 bonds between its C and the face's Rh and 1 bond between its N and the face's Rh", "shortest_distances_Å": {"its C to the face's Rh": 2.13, "its N to the face's Rh": 2.18}, "its_most_stretched_bond": "C–C, by 6%", "bader_charge_of_the_bound_molecule_e": -0.12, "binding_energy_eV": {"r²SCAN+rVV10": -3.25, "rev-vdW-DF2": -2.84, "optB88-vdW": -2.62, "spread": "0.63 eV (19%)"}, "vibrations": "calculated", "desorption": {"log10_prefactor_per_second_at_250_C": 19.8, "log10_rate_constant_per_second": {"r²SCAN+rVV10": [-18.6, -11.2, -6.3], "rev-vdW-DF2": [-13.8, -7.4, -3.0], "optB88-vdW": [-11.1, -5.2, -1.2], "spread": [7.5, 6.0, 5.1]}}}, "fastest_reaction_by_r²SCAN+rVV10_at_250_C": {"equation": "aniline → NHPh* + H*, by N–H scission", "doubts": ["Some of these results are doubtful; see the notes after them."], "sort": "scission of its N–H bond", "lengths_at_its_top_Å": {"N–H, parting": 1.45}, "bader_charge_of_the_gas's_atoms_at_its_end_e": -0.68, "reaction_energy_eV": {"r²SCAN+rVV10": -2.97, "rev-vdW-DF2": -2.53, "optB88-vdW": -2.24, "spread": "0.73 eV (25%)"}, "vibrations": "calculated", "log10_prefactor_per_second_at_250_C": 13.7, "notes_on_the_results": {"doubts": ["By r²SCAN+rVV10 at 250 °C its H could return within a second, so its rate holds only if that H is carried off.", "Its reaction energy is that of a lower form of the product, to which no way was calculated."]}}, "other_reactions": [{"equation": "aniline → C₆H₆N* + H*, by C–H scission", "r²SCAN+rVV10": {"reaction_energy_eV": -2.56}}]}, "SiO₂": {"cell": "1.45 nm², 101 atoms before the gas, 1×1 k-points and 540 eV", "whole_molecule": {"held_by": "1 hydrogen bond between its N and the face's H", "shortest_distances_Å": {"its N to the face's H": 1.73}, "bader_charge_of_the_bound_molecule_e": 0.11, "binding_energy_eV": {"r²SCAN+rVV10": -1.13, "rev-vdW-DF2": -1.03, "optB88-vdW": -1.3, "HSE06-D3(BJ)": -1.16, "ωB97M-V": -1.17, "spread": "0.27 eV (24%)"}, "vibrations": "calculated", "desorption": {"log10_prefactor_per_second_at_250_C": 17.4, "log10_rate_constant_per_second": {"r²SCAN+rVV10": [5.1, 7.5, 9.0], "rev-vdW-DF2": [6.3, 8.5, 9.9], "optB88-vdW": [3.1, 5.8, 7.7], "HSE06-D3(BJ)": [4.7, 7.2, 8.8], "ωB97M-V": [4.7, 7.1, 8.7], "spread": [3.2, 2.7, 2.2]}}}, "fastest_reaction_by_r²SCAN+rVV10_at_250_C": {"equation": "OH* + aniline → NHPh* + H₂O", "doubts": ["Some of these results are doubtful; see the notes after them."], "sort": "condensation of its N–H with the face's O–H group", "lengths_at_its_top_Å": {"N–H, parting": 1.34, "O–H, parting": 1.34, "Si–N, forming": 1.85, "H–O, forming": 1.18}, "desorption_barrier_of_the_by_product_eV": {"r²SCAN+rVV10": 0.5, "rev-vdW-DF2": 0.38, "optB88-vdW": 0.46, "HSE06-D3(BJ)": 0.39, "ωB97M-V": 0.47, "spread": "0.12 eV (24%)"}, "vibrations": "calculated", "log10_prefactor_per_second_at_250_C": 11.8, "notes_on_the_results": {"doubts": ["An approximate top stands in for its transition state, so its rate is rough.", "Its top is a saddle that a separate search of ours found, and wasn't converged again here."]}}, "other_reactions": [{"equation": "aniline → NHPh* + H*, by N–H scission, opening one of the face's Si–O bonds", "r²SCAN+rVV10": {"reaction_energy_eV": -0.46}, "notes_on_the_results": {"doubts": ["At 250 °C its product mostly falls back."]}}]}}, "inhibitor_layers": {"Rh(111)": {"form": "a layer of C₆H₆N from aniline, held by C–Rh and N–Rh bonds (aniline → C₆H₆N* + ½ H₂)", "molecules_in_the_cell": 3, "molecules_per_nm2": 3.0, "height_Å": 3.9, "bonds_to_the_face": {"N–Rh": {"for_each_molecule": 1.3, "mean_Å": 2.13}, "C–Rh": {"for_each_molecule": 3.7, "mean_Å": 2.18}}, "share_of_the_face_hidden_from_above": 0.91, "widest_opening_from_above_Å": 2.0, "widest_opening_with_one_missing_Å": 4.1, "energy_of_adding_the_first_eV": {"r²SCAN+rVV10": -2.34, "rev-vdW-DF2": -2.06, "optB88-vdW": -1.89, "spread": "0.45 eV (19%)"}}, "SiO₂": {"form": "a layer of C₆H₆N from aniline, held by N–Si bonds, in place of some of the face's OH (aniline + OH* → C₆H₆N* + H₂O)", "molecules_in_the_cell": 5, "molecules_per_nm2": 3.4, "height_Å": 3.9, "bonds_to_the_face": {"N–Si": {"mean_Å": 1.7}}, "hydrogen_bonds": {"the face's O–H to its N": {"for_each_molecule": 0.2, "mean_Å": 1.78}, "its N–H to the face's O": {"for_each_molecule": 0.2, "mean_Å": 2.17}}, "share_of_the_face_hidden_from_above": 0.81, "widest_opening_from_above_Å": 3.2, "widest_opening_with_one_missing_Å": 4.3, "energy_of_adding_the_first_eV": {"r²SCAN+rVV10": 0.11, "rev-vdW-DF2": 0.12, "optB88-vdW": -0.07, "HSE06-D3(BJ)": -0.05, "ωB97M-V": 0.0, "spread": "0.19 eV (173%)"}, "notes_on_the_results": {"doubts": ["By r²SCAN+rVV10 this form wouldn't be taken up in 100 s at 100 Pa and then stay for a second, between 100 and 300 °C, so the layer may not form.", "At 200 °C, with the inhibitor at 100 Pa and what it gives off at 0.1 Pa, this layer's free energy is about 0.4 eV a cell above that of a layer of 1 molecule, by r²SCAN+rVV10 and a lone molecule's thermal terms. So it would fill only with more of the inhibitor, or less of that gas."]}}}, "precursor_on_a_full_layer": {"Rh(111)": {"cell": "0.99 nm², with 103 atoms in the slab and its layer, 2×2 k-points and a cutoff of 540 eV", "not_searched": ["The clean face's reaction Ru(tmm)(CO)₃ → Ru(tmm)(CO)₂* + CO* wasn't searched here."], "whole_molecule": {"held_by": "no bond or hydrogen bond, going by distances", "shortest_distances_Å": {"its O to an inhibitor's H": 2.46}, "height_of_its_Ru_above_the_undisturbed_layer's_highest_heavy_atom_Å": 0.6, "bader_charge_of_the_bound_molecule_e": -0.03, "binding_energy_eV": {"r²SCAN+rVV10": -0.8, "rev-vdW-DF2": -0.65, "optB88-vdW": -0.91, "spread": "0.26 eV (32%)"}, "vibrations": "estimated", "desorption": {"log10_prefactor_per_second_at_250_C": 17.6, "log10_rate_constant_per_second": {"r²SCAN+rVV10": [9.3, 10.9, 12.0], "rev-vdW-DF2": [11.1, 12.4, "at once"], "optB88-vdW": [8.0, 9.9, 11.1], "spread": [3.1, 2.5, null]}}}, "fastest_reaction_by_r²SCAN+rVV10_at_250_C": {"equation": "Ru(tmm)(CO)₃ → C₇H₅O₃Ru* + H*, by C–H scission", "doubts": ["Some of these results are doubtful; see the notes after them."], "sort": "scission of one of its C–H bonds", "lengths_at_its_top_Å": {"C–H, parting": 1.67}, "reaction_energy_eV": {"r²SCAN+rVV10": 0.72, "rev-vdW-DF2": 0.99, "optB88-vdW": 0.88, "spread": "0.27 eV (38%)"}, "vibrations": "estimated", "log10_prefactor_per_second_at_250_C": 11.5, "notes_on_the_results": {"doubts": ["By r²SCAN+rVV10 at 250 °C its H could return within a second, so its rate holds only if that H is carried off."]}}, "other_reactions": [{"equation": "[C₆H₆N]* + Ru(tmm)(CO)₃ → [C₆H₆N]Ru(tmm)(CO)₂* + CO, where the inhibitor's group is in square brackets", "doubts": ["Some of these results are doubtful; see the notes after them."], "r²SCAN+rVV10": {"reaction_energy_with_the_by_product_in_the_gas_eV": 0.74}, "notes_on_the_results": {"doubts": ["Its saddle wasn't followed down to the reactants and the products."]}}]}, "SiO₂": "It wasn't calculated, since this layer isn't shown to stay at any of these temperatures, by any of the methods."}, "precursor_on_a_layer_with_one_molecule_missing": {"Rh(111)": {"cell": "0.99 nm², with 90 atoms in the slab and its layer, 2×2 k-points and a cutoff of 540 eV", "not_searched": ["The clean face's reaction Ru(tmm)(CO)₃ → Ru(tmm)(CO)₂* + CO* wasn't searched here."], "whole_molecule": {"held_by": "no bond or hydrogen bond, going by distances", "shortest_distances_Å": {"its H to the face's Rh": 2.65}, "height_of_its_Ru_above_the_undisturbed_layer's_highest_heavy_atom_Å": 2.9, "bader_charge_of_the_bound_molecule_e": -0.05, "binding_energy_eV": {"r²SCAN+rVV10": -0.84, "rev-vdW-DF2": -0.64, "optB88-vdW": -0.86, "spread": "0.22 eV (26%)"}, "vibrations": "estimated", "desorption": {"log10_prefactor_per_second_at_250_C": 17.6, "log10_rate_constant_per_second": {"r²SCAN+rVV10": [8.9, 10.6, 11.7], "rev-vdW-DF2": [11.2, 12.5, "at once"], "optB88-vdW": [8.7, 10.4, 11.5], "spread": [2.5, 2.1, null]}}}, "other_reactions": [{"equation": "Ru(tmm)(CO)₃ → C₇H₅O₃Ru* + H*, by C–H scission", "r²SCAN+rVV10": {"reaction_energy_eV": -0.83}}]}, "SiO₂": "It wasn't calculated, since this layer isn't shown to stay at any of these temperatures, by any of the methods."}, "comparison": {"about": "These are calculated steps on ideal slabs, and no forecast of whether or where a film grows, even where the methods agree. A rule that we built on such steps called 22 of 50 published cases of selective deposition rightly (44%), where always saying “no selectivity” gets 25. What follows comes from the same states as the rates above. The precursor's uptake is how often an empty site gains it for at least a second. Where the bound molecule stays that long, every collision is assumed to count, less any that a calculated saddle before that state turns back. Otherwise it's the collisions times the chance of its likeliest reaction that leaves its central atom there. It has a range where a product can fall back or carry that atom off, or where the whole molecule, if it ignored its neighbours, would fill most sites but leaves within a second, as the further step that uses that state up takes a second or no time. Where r²SCAN+rVV10 has a by-product leave within that second, its calculated exit is the further step, and gives no range. By our own criterion the inhibitor stays where a lone molecule takes the layer's form within 100 s at 100 Pa, and then can't return to the gas within a second. A form that loses an H to a metal, or an acidic one to a bare metallic nitride's N or a metal's adsorbed O (whose hop to the metal is assumed), stays instead unless it's over 0.2 eV uphill in free energy, with that H adsorbed or gone as H₂ at 0.1 Pa, and always where we lack the H's energy. The layer is then taken to be complete, unless heat removes one of its molecules, or takes one over the top of a scission on a metal (other than a β hydrogen's), within a second, which may only thin it, and the precursor then has no rate. Nor has it where a form that wouldn't last crosses such a top, or loses one of two fragments other than H, sooner than it returns to the gas. Otherwise, where no form stays the surface is taken to be clean, though a few molecules may still break there, and where only another form does, whose layer wasn't calculated, the precursor has no rate. A layer is full by our own cut-off on what a further molecule gains, and a missing molecule's site is as it was before the inhibitor came. Further bonds, cross-links and reactions of a molecule's leftover ligands are left out, and only a few sorts of loss were searched. A form that has given off a by-product is assumed not to return, though on a hydroxylated oxide it might, by taking a neighbouring OH's proton.", "the_inhibitor's_fate": {"Rh(111)": {"note": "These leave out its decomposition, which has no calculated rate.", "r²SCAN+rVV10": ["stays unless it decomposes", "stays unless it decomposes", "stays unless it decomposes"], "rev-vdW-DF2": ["stays unless it decomposes", "stays but may not fill its layer", "stays but may not fill its layer"], "optB88-vdW": ["stays unless it decomposes", "stays unless it decomposes", "stays but may not fill its layer"]}, "SiO₂": {"r²SCAN+rVV10": ["reacts too slowly to stay", "reacts too slowly to stay", "reacts too slowly to stay"], "rev-vdW-DF2": ["reacts too slowly to stay", "reacts too slowly to stay", "reacts too slowly to stay"], "optB88-vdW": ["reacts too slowly to stay", "reacts too slowly to stay", "reacts too slowly to stay"], "HSE06-D3(BJ)": ["reacts too slowly to stay", "reacts too slowly to stay", "reacts too slowly to stay"], "ωB97M-V": ["reacts too slowly to stay", "reacts too slowly to stay", "reacts too slowly to stay"]}}, "log10_of_the_precursor's_uptake_on_Rh(111)_over_that_on_SiO₂": {"without the inhibitor": {"r²SCAN+rVV10": [7.6, 8.0, "7.0 to 9.6"], "rev-vdW-DF2": [8.5, "7.9 to 9.6", "7.5 to 11.0"], "optB88-vdW": [4.5, "4.7 to 6.4", "4.8 to 8.3"], "spread": [4.0, 3.3, 2.7]}}, "at_250_C": {"the inhibitor": "By r²SCAN+rVV10, on Rh(111) the inhibitor stays unless it decomposes, and on SiO₂ it reacts too slowly to stay. On Rh(111) no rate is given for the layer's loss by heat or H₂. On SiO₂ the inhibitor would react in about 10^4.9 s, so a longer dose or a slightly lower barrier would leave some of it. On SiO₂ the inhibitor's own barrier is rough, as its top is no saddle.", "without the inhibitor": "By r²SCAN+rVV10, on Rh(111) the precursor binds by 3.4 eV and stays, and is assumed to be taken up at every collision, which is an upper limit, as any barrier on its way in is left out. On SiO₂ the precursor is taken up by reacting (O–H* + Ru(tmm)(CO)₃ → O–Ru(CO)₃(tmm·H)*), at about 10^-4 s⁻¹. Its calculated uptake is at least tenfold faster on Rh(111) by all 3 methods."}}, "run_times": {"about": "Measured hours of all the calculations that this pair draws on, most of which other records share. A card is a GPU.", "programs": ["dft", "dft", "PET-MAD-S 1.6.0", "simple-dftd3 1.7"], "r²SCAN+rVV10": {"core_hours": 2091.01}, "rev-vdW-DF2": {"core_hours": 100.99}, "optB88-vdW": {"core_hours": 89.31}, "HSE06-D3(BJ)": {"core_hours": 3.92, "card_hours": 0.13}, "ωB97M-V": {"core_hours": 11.46, "card_hours": 0.27}, "searches, and other runs": {"core_hours": 362.67, "card_hours": 0.25}}}